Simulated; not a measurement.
{"formula": "NaFeF6", "space_group": "P4_2nm", "property": "magnetocrystalline anisotropy and orbital moments", "method": {"name": "r²SCAN with spin–orbit coupling, in the projected form, by second variation, without the spins' canting", "program": "dft", "known_error": "On insulators with first-row d³ or high-spin d⁵ ions in our tests, it missed the measured anisotropy by up to 0.35 meV per magnetic atom. On eight of those in the DFT code, second variation missed by up to 0.13 meV, which was half of that crystal's measured value, and gave the wrong sign for one with a tiny anisotropy. r²SCAN has no unique form for spins that can tilt. On 60 random magnets with small cells, in the DFT code but with older PAW data and coarser k-meshes, the spin–orbit part in its multicollinear form, which we trust less, differed from the projected form's by a median of 21%, and had the other sign for 6."}, "notes": ["These values belong to the calculated collinear order, which may well not be the real one, and another order would have others.", "The anisotropy is for 0 K, and includes the dipolar energy. We haven't tested the orbital moments against measurements.", "An element's sites are numbered as they come in the structure.", "The remaining notes are on the crystal's structure and ground state.", "In our tests on five chlorides and bromides, the gap in r²SCAN with a U was up to 1.5 eV too narrow. We have tested no fluoride, whose gap may be several eV too narrow.", "r²SCAN+U can choose the wrong magnetic order, or give one to a crystal that really has none."], "caution": "Some of these results are doubtful; see the notes after them.", "structure": {"cell": {"a": 5.028, "c": 9.12}, "sites": [["Na", "2a", 0, 0, 0], ["Fe", "2a", 0, 0, 0.3563], ["F", "4c", 0.1725, 0.1725, 0.2185], ["F", "4c", 0.1751, 0.1751, 0.492], ["F", "4c", 0.2536, 0.2536, 0.8548]], "relaxed_in": "r²SCAN+U (U = 2.5 eV on Fe)", "starting_structure": "a calculated one, made by putting other elements into a structure from the Materials Project or the Crystallography Open Database and relaxing it with the learned potential PET-OMat"}, "values": {"anisotropy_constant_MJ_per_m3": -0.0071, "anisotropy_energy_meV_per_magnetic_atom": -0.0051, "easy_plane_at_right_angles_to": "c", "direction_is_clear_of_the_known_error": false, "spin_magnetisation_T": 0.3, "orbital_moments_μB": {"spins along c": {"F1": 0.002, "F2": 0.002, "F3": 0.003}, "spins along a": {"F1": 0.002, "F2": 0.002, "F3": 0.002}}}, "ground_state": {"method": "r²SCAN+U", "program": "dft", "energy_above_hull_meV_per_atom": 13, "magnetic_order": "ferromagnetic", "kind_of_order_is_decided_in_this_method": false}, "notes_on_the_results": {"notes": ["Spin–orbit coupling is added to the collinear state by second variation. In r²SCAN the spin moments within atomic spheres are Fe 2.30, F1 0.06, F2 0.07, F3 0.07 μB. This calculation leaves out the U, so its moments and gap differ from the ground state's. Without spin–orbit coupling, and on a rough k-mesh, the gap is about 2.3 eV.", "The spins come out lying in the plane at right angles to c. Along c they cost 0.0051 meV per magnetic atom more, so K = −0.0071 MJ/m³. K is less than semilocal functionals usually miss by in an insulator, so which direction is easier isn't settled.", "In meV per magnetic atom, the energy along a less that along c is made of −0.0035 from spin–orbit coupling in second variation and −0.0016 from the dipolar fields between the atoms (without a sample's shape). Half the change in each element's spin–orbit energy is Na +0.0000, Fe −0.0012, F −0.0021. That splits what two elements cause together equally between them, and would add up to the first part if second order were exact.", "Orbital moments are means over a site's atoms, projected on orthogonalised (Löwdin) atomic orbitals, in second variation, and positive where parallel to the atom's spin.", "The anisotropy field 2|K|/M would be 0.059 T, but no field, magnetic hardness or energy product is given as a value, since K's sign isn't settled.", "The dipolar part is summed over the spin density of the run without spin–orbit coupling. It leaves out each atom's field on itself, taking an atom to be all the points that lie nearest to it. With touching spheres as the atoms, it would be −0.0017 meV per magnetic atom, in place of −0.0016.", "In its projected form, r²SCAN sees the spin density only along the direction that is being tested, so a tilt of the spins away from that direction has no exchange field. Symmetry lets the spins cant when they lie along some of these directions. The projected form leaves out the energy of that canting, which can exceed the whole anisotropy, and reverse its sign. Second variation in the multicollinear form, which includes canting but can also give an ion a false anisotropy, above all one of spin ½, would make the whole energy along a less that along c −0.0060 meV per magnetic atom, in place of −0.0051.", "The finest k-mesh has 600 points, with a smearing of 0.05 eV. The directions are compared by their free energies at that smearing. The PAW data and the cutoff, of 627 eV, are the defaults of the DFT code.", "The remaining notes are on the crystal's structure and ground state.", "The crystal lies 13 meV per atom above another structure of this formula, one from OQMD in space group R-3.", "The magnetic order is undecided, since the lowest states are too close to rank with confidence.", "The gap depends on the order: in r²SCAN+U and on the same k-points, another state, with opposed spins and no net moment, has a gap that is 0.10 eV wider."]}, "run_times": {"this_property": ["r²SCAN single point (16 atoms, 75 k-points, spin-polarised): 16 s on 4 vCPUs (Intel Xeon).", "NumPy and SciPy, dipolar sum over the spin density: 10 s on 4 vCPUs (Intel Xeon).", "r²SCAN single point with force-theorem magnetic anisotropy, continued from the converged state, 2 runs (16 atoms, 75 k-points, 600-point k-mesh for the non-self-consistent bands, spin-polarised): 2.1 to 2.5 min each on 4 vCPUs (Intel Xeon).", "Together these used 20 vCPU-minutes."]}}